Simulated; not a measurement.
{"formula": "Sr2CaMgSe4", "space_group": "P2/m", "property": "electronic permittivity and Born charges", "method": {"name": "HSE06 perturbation theory, with the ions held, on the structure from r²SCAN+rVV10", "program": "dft", "known_error": "In our tests of HSE06 on 19 crystals without moments, the electronic permittivity was typically 2% from the measured one, and at worst 35% too low."}, "notes": ["The indices and the reflectance, at normal incidence, hold well below the gap and above the vibrations, and the polarisability is by Clausius and Mossotti's relation. A single permittivity is a mean over directions, and the single index and the reflectance follow from the mean electronic permittivity. The principal indices are listed lowest first, and the birefringence is their spread.", "Tensors have x along a and y in the plane of a and b, and a Born tensor is that of the atom at its site's listed position, with a row for each direction of the field. An element's sites are numbered in the structure's order.", "The structure's stability wasn't tested in HSE06.", "The remaining notes are on the crystal's structure and ground state.", "The gap in r²SCAN+rVV10 is typically 20 to 30% too narrow, by our tests."], "caution": "Some of these results are doubtful; see the notes after them.", "values": {"electronic_permittivity": 5.09, "refractive_index": 2.26, "principal_refractive_indices": [2.254, 2.255, 2.262], "birefringence": 0.008, "reflectance_below_the_gap": 0.149, "electronic_polarisability_Å3_per_formula_unit": 29.3, "electronic_permittivity_tensor": [[5.1, 0, 0.02], [0, 5.08, 0], [0.02, 0, 5.09]], "born_charges_e": [{"site": "Sr1", "mean": 2.42, "tensor": [[2.53, 0, 0.08], [0, 2.29, 0], [0.08, 0, 2.44]]}, {"site": "Sr2", "mean": 2.34, "tensor": [[2.52, 0, 0.09], [0, 2.29, 0], [0.1, 0, 2.2]]}, {"site": "Ca", "mean": 2.27, "tensor": [[2.07, 0, -0.08], [0, 2.33, 0], [-0.08, 0, 2.41]]}, {"site": "Mg", "mean": 2.5, "tensor": [[2.4, 0, -0.09], [0, 2.63, 0], [-0.09, 0, 2.49]]}, {"site": "Se1", "mean": -2.36, "tensor": [[-2.4, 0, 0.07], [0, -2.32, 0], [0.07, 0, -2.36]]}, {"site": "Se2", "mean": -2.4, "tensor": [[-2.35, 0, -0.07], [0, -2.45, 0], [-0.07, 0, -2.41]]}]}, "structure": {"cell": {"a": 7.32, "b": 4.219, "c": 7.316, "beta": 109.53}, "sites": [["Sr", "1a", 0, 0, 0], ["Sr", "1f", 0, 0.5, 0.5], ["Ca", "1e", 0.5, 0.5, 0], ["Mg", "1g", 0.5, 0, 0.5], ["Se", "2m", 0.2692, 0, 0.7489], ["Se", "2n", 0.2759, 0.5, 0.2671]], "relaxed_in": "r²SCAN+rVV10", "starting_structure": "a calculated one from the Alexandria database"}, "ground_state": {"method": "r²SCAN+rVV10", "program": "dft", "energy_above_hull_meV_per_atom": 49, "magnetic_order": "none"}, "notes_on_the_results": {"notes": ["Those differ slightly, which adds to the error of any difference between the runs, and can by itself fail a check.", "The field's k-mesh was a little too coarse. So HSE06's response is corrected by two thirds of the change that r²SCAN shows from that mesh to a converged one, since HSE06's electronic permittivity changed by about that share in our tests. Uncorrected, the mean electronic permittivity is 5.01."]}, "run_times": {"this_property": ["HSE06 single point (8 atoms, 24 k-points): 10 s on 16 vCPUs (AMD EPYC).", "HSE06 DFPT permittivity and Born charges with their ground state (8 atoms, 24 k-points): 7.7 min on 16 vCPUs (AMD EPYC).", "r²SCAN DFPT permittivity and Born charges with their ground state (8 atoms, 24 k-points): 69 s on 4 vCPUs (AMD EPYC).", "r²SCAN DFPT permittivity and Born charges with their ground state (8 atoms, 80 k-points, further k-points of its own for the field's response): 40 s on 16 vCPUs (AMD EPYC).", "Together these used 2.3 vCPU-hours."]}}